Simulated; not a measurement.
{"step": "CHCF2* → CCF2* + H*", "face": "Rh(100)", "about": "Part of a network of reactions for the thermal atomic layer deposition of Rh on itself. The slab was cut from the crystal at rev-vdW-DF2's lattice (a = 3.811 Å), and is 7.6 Å thick, with its lowest 60% of atoms held. In rev-vdW-DF2 its surface energy is 14% above that of the lowest face that was tried, (111). In rev-vdW-DF2's tests of this slab with Cl, CO and an adatom, a finer k-mesh than the energies' moved an energy of adsorption by up to 0.01 eV (0.6%), a wider cell (where the site was the same) by 0.007 eV (0.4%), and more held layers by 0.02 eV (1.1%), where the percentages are of those energies' mean size.", "method": "Plane-wave PAW DFT in our DFT code. rev-vdW-DF2 made the structures and vibrations, from starts that learned potentials proposed, and r²SCAN+rVV10, optB88-vdW and RPBE are single points on those structures. optB88-vdW is close kin to rev-vdW-DF2, so their agreement shows little, and RPBE has no dispersion, so it binds large fragments too weakly. A star marks what is adsorbed. Each fragment is alone in its cell on a clean face, where a film that grows is crowded and rough. Energies are electronic, with no zero-point energy unless they say so. The slab is Rh80, with its lowest 48 atoms held, in a cell of 1.16 nm² by 25 Å, with a dipole correction. Its k-mesh is 2×2 shifted for structures and 3×3 for energies, which are extrapolated from a Gaussian smearing of 0.2 eV. Each energy had a search for lower electronic states. rev-vdW-DF2's also tested for a magnet, and the other methods have spin only where it found one. Wavenumbers are with the slab held still, so by the reduced mass the stretch of a bond to one of its atoms is too low, by up to about half where that atom is much the lighter. Reactants and products are each at their lowest found, and apart, from runs that aren't among those timed here. Atoms count as bonded within 1.22 times the sum of their covalent radii plus 0.1 Å, and hollows of different stacking aren't told apart.", "search": "The learned potential PET-MAD began 18 scans and 40 guesses with the bonds half made, and refined the lowest, which it also tried at 24 other places. Another learned potential climbed from 32 copies of the lowest tops. DFT tried 2 of the lowest paths, and a lower one may exist. Moves between sites and conformers are taken to be faster than the step. One calculator jumped between all these structures, which is the likely cause of any warning on its trajectory's energy.", "known_errors": ["Against 15 barriers of small molecules on Ru, Rh, Ir and NiAl, derived from measurements (three are those of functionals that match molecular beams, one of them RPBE), the mean absolute error was 0.41 eV (46% of the mean size) in rev-vdW-DF2, 0.50 (55%) in r²SCAN+rVV10, 0.35 (39%) in optB88-vdW and 0.16 (18%) in RPBE. On average rev-vdW-DF2 put the 7 from the gas 0.56 eV (77%) too low, the 5 splittings on the surface 0.29 eV (31%) too low and the 3 recombinations 0.28 eV (22%) too high. In rev-vdW-DF2, 29 differences between them of over 0.2 eV (0.87 on average) were 58% off, and 86% had the right sign. So rev-vdW-DF2 missed our pass mark (0.2 eV and 25%, with differences under 50% off and 85% right in sign). RPBE met it. Trends between faces are barely tested. No measured case had a halogen, a precursor or a large ligand, or was on Mo or a silicide.", "A random 162 steps were searched again on PET-MAD alone, about three times as hard and from another seed. In rev-vdW-DF2 its top was over 0.1 eV lower (about 14% of a typical barrier) in 24, and that much higher in 11. Only 10 of the lower ones were converged saddles that lead to the products, and those were at most 0.5 eV lower.", "As a test of the program alone, VASP made r²SCAN+rVV10 single points on the same structures for 1099 steps of smaller fragments without spin. Its barriers differed from our DFT code's by a mean 0.004 eV (0.6% of their mean size), and by at most 0.03."], "outcome": "The top is a saddle that was converged on DFT's forces, with a negative curvature along its mode. DFT relaxations from its two sides gave the structures before and after it. Those could stop at 0.05 eV/Å, so either may be a shelf and no true minimum.", "top_above_the_reactants_eV": {"rev-vdW-DF2": 0.36, "r²SCAN+rVV10": 0.34, "optB88-vdW": 0.49, "RPBE": 0.36, "range": "0.15 eV, 39% of their mean size (0.15 eV without RPBE)"}, "reaction_energy_eV": {"rev-vdW-DF2": -0.46, "r²SCAN+rVV10": -0.53, "optB88-vdW": -0.34, "RPBE": -0.45, "range": "0.19 eV, 43% of their mean size (0.19 eV without RPBE)", "signs": "agree"}, "rates": {"about": "By transition-state theory, at kT/h over the highest in free energy of the top and the two sides, with no tunnelling, diffusion or count of equivalent paths. Where two fragments meet, a constant is per site, and is to be multiplied by both coverages. The adsorbate's atoms vibrate harmonically on a rigid slab, with imaginary modes and those under 50 cm⁻¹ raised to that, which understates the entropy of what is loosely bound.", "°C": [200, 300, 400], "forward": {"rev-vdW-DF2_zero_point_change_to_the_top_eV": -0.15, "rev-vdW-DF2_prefactor_over_the_top_at_300_°C_per_s": "1.3e+13", "log10_rate_constant_per_s": {"rev-vdW-DF2": [10.8, 11.3, 11.6], "r²SCAN+rVV10": [10.9, 11.4, 11.7], "optB88-vdW": [9.3, 10.1, 10.6], "RPBE": [10.8, 11.3, 11.6], "range": [1.6, 1.3, 1.1], "range_without_RPBE": [1.6, 1.3, 1.1]}}, "backward": {"rev-vdW-DF2_zero_point_change_to_the_top_eV": -0.04, "rev-vdW-DF2_prefactor_over_the_top_at_300_°C_per_s": "5.9e+12", "log10_rate_constant_per_s": {"rev-vdW-DF2": [4.5, 5.9, 7.0], "r²SCAN+rVV10": [3.8, 5.4, 6.5], "optB88-vdW": [4.2, 5.7, 6.8], "RPBE": [4.5, 6.0, 7.0], "range": [0.7, 0.6, 0.5], "range_without_RPBE": [0.7, 0.5, 0.5]}}}, "in_rev-vdW-DF2": {"apart": {"CHCF2*": "C to 2 Rh; C to 1 Rh", "CCF2*": "C to 4 Rh; C to 1 Rh", "H*": "H to 2 Rh"}, "along_the_path": {"before": {"eV_against_the_top_on_the_structures_mesh": -0.16, "parting_C1–H2_Å": 1.1, "bonded": "C to 2 Rh; C to 1 Rh"}, "top": {"eV_against_the_top_on_the_structures_mesh": 0.0, "parting_C1–H2_Å": 1.45, "bonded": "C to 4 Rh; H to 2 Rh; C to 1 Rh"}, "after": {"eV_against_the_top_on_the_structures_mesh": -0.72, "parting_C1–H2_Å": 2.97, "bonded": "C to 4 Rh; H to 2 Rh; C to 1 Rh"}}, "at_the_top": {"bonds_to_the_slab_Å": {"C1–Rh(s)": [2.09, 2.11, 2.18, 2.21], "H2–Rh(s)": [1.82, 1.85], "C3–Rh(s)": [2.1]}, "own_bonds_Å": {"C1–C3": 1.44, "C3–F4": 1.35, "C3–F5": 1.35}, "bader_charge_e": -0.5, "bader_charges_e": {"C1": -0.36, "H2": 0.02, "C3": 1.09, "F4": -0.63, "F5": -0.62}, "work_function_eV": {"clean": 5.37, "with_it": 5.53}, "d_band_centre_of_the_bonded_atoms_when_clean_eV": -1.69, "largest_move_of_a_slab_atom_Å": 0.14, "wavenumbers_cm-1": "688i 72 127 136 213 256 403 507 540 599 623 836 1060 1264 1296", "structure_Å": "C1 0.00 0.00 1.03; H2 0.01 -1.43 1.31; C3 0.73 0.72 2.04; F4 1.62 0.09 2.84; F5 0.12 1.67 2.78; Rh(s) -1.34 1.26 0.04; Rh(s) -1.35 -1.44 0.09; Rh(s) 1.39 1.30 0.13; Rh(s) 1.36 -1.44 0.05"}}, "run_times": ["a search for a fragment's poses with the learned potential PET-MAD (85 atoms): 332 s on 16 vCPUs (AMD EPYC).", "a search for a step's saddles with the learned potential PET-MAD (85 atoms): 584 s on 16 vCPUs (AMD EPYC).", "rev-vdW-DF2 search for a saddle and its ends in our DFT code, with the learned potential PET-MAD choosing the steps (85 atoms): 1,708 s on 16 vCPUs (Intel Xeon).", "rev-vdW-DF2 relaxation of a slab in our DFT code (80 atoms): 67 s on 16 vCPUs (Intel Xeon).", "rev-vdW-DF2 single point on a slab in our DFT code, with a search for lower electronic states, 3 runs (80 to 85 atoms): 36 to 509 s each on 16 vCPUs (AMD EPYC, Intel Xeon).", "r²SCAN+rVV10 single point on a slab in our DFT code, with a search for lower electronic states, 2 runs (80 to 85 atoms): 157 to 312 s each on 16 vCPUs (AMD EPYC, Intel Xeon).", "optB88-vdW single point on a slab in our DFT code, with a search for lower electronic states, 2 runs (80 to 85 atoms): 85 to 129 s each on 16 vCPUs (AMD EPYC, Intel Xeon).", "RPBE single point on a slab in our DFT code, with a search for lower electronic states, 2 runs (80 to 85 atoms): 58 to 153 s each on 16 vCPUs (AMD EPYC, Intel Xeon).", "searches for saddles and their ends with a learned potential, and not DFT (85 atoms): 29 s on one shared H100.", "rev-vdW-DF2 force constants of an adsorbate by finite differences in our DFT code (85 atoms): 609 s on 16 vCPUs (AMD EPYC)."]}